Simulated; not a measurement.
{"title": "Selective deposition: the packing of a layer of PhSH [benzenethiol] on bare TiN(100)", "series": [{"series": "Selective deposition: a layer of PhSH [benzenethiol] on each surface", "what_changes": "the surface"}, {"series": "Selective deposition: a layer of each inhibitor on bare TiN(100)", "what_changes": "the inhibitor"}], "layer": "a layer of C₆H₅S from PhSH, held by S–Ti bonds", "equation": "PhSH → C₆H₅S* + ½ H₂", "notation": "A star marks what is bound to the surface.", "method": {"slab": "The slab was cut from the bulk crystal, with 4 atomic layers. The lowest 2 are held at the bulk's places. Its pattern was then repeated in a wider cell. For this record DFT relaxed all but the 80 held atoms of the slab's 160 (Ti₈₀N₈₀), in a periodic cell of 13.36 by 13.36 Å at 90° (1.78 nm²) that is 27.5 Å high.", "dft": "Plane-wave PAW DFT, with a cutoff of 510 eV (around which the plane waves fade out), a 2×2 mesh of k-points shifted from Γ by 0.5 and 0.5 of a step, Gaussian smearing of 0.2 eV and a dipole correction. Each gas is one molecule in a box, at the same cutoff. Structures were converged on r²SCAN+rVV10's own forces, nearly always to 0.04 eV/Å, and to 0.1 unless a doubt says otherwise, by our optimiser, in which a learned potential only chooses the next point. Each energy is then a single point with a search for lower electronic states, magnetic ones included. The values in optB88-vdW, rev-vdW-DF2 and RPBE are such single points on r²SCAN+rVV10's structures, and not those methods' own minima or saddles. RPBE has no dispersion term, so can put a state that dispersion binds, as it does a large adsorbed molecule, far too high.", "form": "Its form is the product of a first reaction on the clean face: scission of its S–H bond on the face's metal atoms. Our rule on r²SCAN+rVV10's rates picked it as the likeliest to last, of the forms that were calculated. The hydrogen that it leaves on the face is taken to go as H₂, with no barrier calculated. The fragment may well go on to lose more, which this layer leaves out.", "search": "Molecules were added one at a time, from 597 starts in all, which the potential PET-MAD (PET-MAD-S 1.6, learned from r²SCAN without spin), with D3(BJ) added, relaxed and ranked. The molecules could change their sites, and evenly spaced starts were tried too. The best were also annealed from 450 K with a second learned potential. At each listed coverage DFT took a few steps from the best few of each search, and relaxed the lowest. A lower packing may exist."}, "known_errors": ["This method's transition states missed our check against measurements: r²SCAN+rVV10 put 18 of 19, mostly of small molecules on silicon and metals, lower against the gas than experiments do, and was off by 0.38 eV on average (76% of their mean size, or 3.7 decades in a rate at 250 °C), and rev-vdW-DF2 by 0.30 eV (59%). A second check judged r²SCAN+rVV10's mean errors by pass marks that we fixed beforehand. Its measurements are mostly of small molecules, and its desorptions mostly of weakly bound ones, near 200 K. The 55 free-energy barriers to desorption from metals were 22% off, mostly too high, which passes, but is no better than guessing one value for all (rev-vdW-DF2 was 30% off, mostly too low, and misses). Without Au and Ag r²SCAN+rVV10's error is 32%, which would miss. The 31 on bare oxides and graphite were 18% off, which passes (rev-vdW-DF2 was 29% off, and misses). The 20 prefactors of desorption were 1.5 decades off, mostly too high, which only just passes, but is no better than guessing one value for all. The 16 free-energy barriers to a first reaction on metals were 26% off, mostly too low, which misses (rev-vdW-DF2 was 26% off, mostly too low, and misses). The 14 free-energy barriers to a layer's decomposition on metals were 51% off, mostly too high, which misses, and is no better than guessing one value for all (rev-vdW-DF2 was 50% off, and misses). The worst was four times too high, in a perfect layer that left its fragments no free site, and 3 more layers gave no value. The 10 chances that a precursor reacts at a collision were 4.2 decades off, too high in 8, which misses, and is no better than guessing one value for all (rev-vdW-DF2 was 4.0 decades off, too high in 8, and misses). About half of those references are our estimates from the dose that saturates a face, whereas the calculation is for its best site. The 12 chances that H₂ or CH₄ reacts at a collision with a metal were 1.6 decades off, too high in 12, which passes (rev-vdW-DF2 was 1.0 decades off, too high in 10, and passes). The 43 full layers' densities were 27% off, which misses. On metals the outcome was right for 42 of 43 molecules that react on heating, and 18 of 27 that leave whole, which misses. Another 5 of its slowest cases hadn't ended. No rate was checked for a precursor of Mo, Ru or Hf, on a native oxide, or for any precursor on a layer.", "Of 30 random early layers that were searched again, twice as hard and from another seed, 28 (nine on conductors) were compared in r²SCAN+rVV10, as the other two had since been given another form. The full layer's count changed in 10 (36%), by one molecule in seven and by two in three, so its density is rough. At the same coverage the mean energy of adding moved by 0.05 eV on average (4% of its mean size), either way. The first molecule's moved by over 0.1 eV in five, and by 0.69 eV (32%) at most.", "Every molecule takes one form, that of the first on the clean face, and counts only if it lies about as close to the face as that. Later reactions, such as further bonds to the face or cross-links, are left out, as are the barriers to adding each molecule. The cell holds a whole number of molecules, so the density comes in steps of 0.56 per nm². A real layer has disorder and gaps that so small a cell can't show.", "Energies are electronic ones, extrapolated to no smearing, with no zero-point, thermal or entropy terms and no spin–orbit coupling. They hold for this slab and coverage, and the slab's size wasn't varied for this case.", "These are calculated steps on ideal slabs, and no forecast of whether or where a film grows, even where the methods agree. A rule that we built on such steps called 22 of 50 published cases of selective deposition rightly (44%), where always saying “no selectivity” gets 25."], "coverages": {"about": "An energy of adding is the equation's, for each molecule that was added since the row before, and is negative where that is favourable. Heights are those of each molecule's top atom above the clean face's four highest heavy atoms. The hidden share and the widest opening (a circle's diameter) are of the molecules' van der Waals spheres, seen from straight above. The spacing is the mean distance to the nearest molecule's foot. Charges are Bader's, for each molecule's largest fragment. All but the energies are r²SCAN+rVV10's.", "in_order": [{"molecules": 0, "per_nm2": 0.0, "dipole_e_Å": -0.25, "work_function_eV": 2.81}, {"molecules": 1, "per_nm2": 0.6, "energy_of_adding_eV": {"r²SCAN+rVV10": -2.12, "rev-vdW-DF2": -1.83, "optB88-vdW": -2.0, "RPBE": -0.44}, "bonds_to_the_face": {"S–Ti": {"for_each_molecule": 2.0, "mean_Å": 2.74}}, "heights_Å": [3.3], "spacing_Å": 13.4, "hidden_share": 0.23, "widest_opening_Å": 10.6, "charge_e": -0.7, "dipole_e_Å": -0.6, "work_function_eV": 3.15}, {"molecules": 2, "per_nm2": 1.1, "bonds_to_the_face": {"S–Ti": {"for_each_molecule": 2.0, "mean_Å": 2.75}}, "heights_Å": [3.3, 3.3], "spacing_Å": 6.5, "hidden_share": 0.45, "widest_opening_Å": 7.1, "charge_e": -0.69, "dipole_e_Å": -0.88, "work_function_eV": 3.42}, {"molecules": 3, "per_nm2": 1.7, "bonds_to_the_face": {"S–Ti": {"for_each_molecule": 1.7, "mean_Å": 2.68}}, "heights_Å": [3.2, 3.4, 3.4], "spacing_Å": 5.8, "hidden_share": 0.67, "widest_opening_Å": 5.8, "charge_e": -0.67, "dipole_e_Å": -1.18, "work_function_eV": 3.71}, {"molecules": 4, "per_nm2": 2.2, "bonds_to_the_face": {"S–Ti": {"for_each_molecule": 1.0, "mean_Å": 2.52}}, "heights_Å": [3.3, 3.3, 3.3, 3.3], "spacing_Å": 6.5, "hidden_share": 0.9, "widest_opening_Å": 1.1, "charge_e": -0.66, "dipole_e_Å": -1.57, "work_function_eV": 4.1}, {"molecules": 5, "per_nm2": 2.8, "is": "the full layer", "bonds_to_the_face": {"S–Ti": {"for_each_molecule": 1.2, "mean_Å": 2.53}}, "heights_Å": [3.2, 3.3, 3.5, 6.1, 6.8], "spacing_Å": 4.9, "hidden_share": 0.94, "widest_opening_Å": 1.2, "charge_e": -0.61, "dipole_e_Å": -1.47, "work_function_eV": 3.99}, {"molecules": 6, "per_nm2": 3.4, "is": "one more than the full layer", "bonds_to_the_face": {"S–Ti": {"for_each_molecule": 2.0, "mean_Å": 2.63}}, "heights_Å": [4.5, 4.5, 5.9, 5.9, 6.0, 6.0], "spacing_Å": 4.3, "hidden_share": 0.97, "widest_opening_Å": 0.8, "charge_e": -0.57, "dipole_e_Å": -1.22, "work_function_eV": 3.76}]}, "full_layer": {"criterion": "By our own criterion the layer is full once further molecules would each gain over 1.1 eV less than the first, on average. That is, roughly and within bounds of our own, how much more weakly a molecule could bind and still be taken up and stay at 200 °C.", "molecules": 5, "per_nm2": 2.8, "count_by_each_method_among_the_listed_coverages": {"r²SCAN+rVV10": 5, "rev-vdW-DF2": 6, "optB88-vdW": 6, "RPBE": 6}}, "values": [{"quantity": "the energy of adding the first molecule", "eV": {"r²SCAN+rVV10": -2.12, "rev-vdW-DF2": -1.83, "optB88-vdW": -2.0, "RPBE": -0.44}, "agreement": "The slab's 3 methods with dispersion agree on the sign, and span 0.29 eV, or 14% of r²SCAN+rVV10's value. RPBE, without dispersion, has the same sign as r²SCAN+rVV10."}, {"quantity": "the mean energy of adding a molecule, up to the full layer", "eV": {"r²SCAN+rVV10": -1.97, "rev-vdW-DF2": -1.7, "optB88-vdW": -1.93, "RPBE": -0.24}, "agreement": "The slab's 3 methods with dispersion agree on the sign, and span 0.27 eV, or 14% of r²SCAN+rVV10's value. RPBE, without dispersion, has the same sign as r²SCAN+rVV10."}], "notes": ["On a 3×3 mesh of k-points, r²SCAN+rVV10 moves the first molecule's energy by -0.06 eV (3%).", "On a 3×3 mesh of k-points, r²SCAN+rVV10 moves the full layer's mean energy by -0.04 eV (2%)."], "structure": {"about": "The full layer as r²SCAN+rVV10 relaxed it, in Å, without the hydrogens on carbon. The vacuum lies along +z.", "cell_in_the_plane": [[13.36, 0.0], [0.0, 13.36]], "molecules": ["S 3.87 5.12 14.87; C 2.71 3.80 15.04; C 3.14 2.46 15.13; C 2.23 1.42 15.31; C 0.86 1.68 15.42; C 0.42 2.99 15.31; C 1.32 4.04 15.10", "S 10.65 5.07 14.87; C 9.37 3.88 15.07; C 9.66 2.52 15.28; C 8.64 1.62 15.57; C 7.31 2.04 15.66; C 7.01 3.37 15.39; C 8.03 4.28 15.08", "S 11.06 12.35 14.86; C 11.11 10.80 15.69; C 10.48 10.67 16.94; C 10.45 9.44 17.58; C 11.02 8.31 17.01; C 11.70 8.44 15.80; C 11.76 9.67 15.16", "S 1.56 11.18 14.82; C 1.47 9.86 15.98; C 1.94 8.57 15.74; C 1.87 7.59 16.72; C 1.33 7.88 17.97; C 0.86 9.17 18.22; C 0.94 10.15 17.25", "S 5.44 -0.82 14.61; C 6.11 -2.41 14.92; C 7.50 -2.64 14.99; C 7.98 -3.93 15.24; C 7.11 -5.00 15.43; C 5.74 -4.79 15.32; C 5.24 -3.51 15.05"], "atoms_of_the_face_that_they_are_bonded_to": "Ti 1.38 10.69 12.45; Ti 4.04 12.05 12.35; Ti 6.65 -0.01 12.35; Ti 10.69 12.04 12.45; Ti 4.00 5.34 12.41; Ti 10.69 5.34 12.42"}, "run_times": ["search for a layer's packing with the learned potential PET-MAD and D3(BJ), 10 runs (172 to 280 atoms): 570 to 1,546 s each on 32 vCPUs (AMD EPYC, Intel Xeon).", "r²SCAN+rVV10 relaxation, with the learned potential PET-MAD choosing the steps, 3 runs (160 to 208 atoms): 149 to 2,081 s each on 16 vCPUs (AMD EPYC, Intel Xeon).", "r²SCAN+rVV10 single point, with a search for lower electronic states, 12 runs (160 to 268 atoms): 963 to 3,347 s each on 16 vCPUs (AMD EPYC, Intel Xeon).", "anneals by molecular dynamics, and relaxations with a learned potential, and not DFT, 9 runs (172 to 268 atoms): 57 to 188 s each on one shared H100.", "r²SCAN+rVV10 start of a relaxation, with the learned potential PET-MAD choosing the steps, 45 runs (172 to 268 atoms): 139 to 1,954 s each on 16 vCPUs (AMD EPYC, Intel Xeon).", "r²SCAN+rVV10 relaxation of a molecule in the DFT code, with the learned potential PET-MAD choosing the steps, 2 runs (2 to 13 atoms): 13 to 22 s each on 8 vCPUs (AMD EPYC).", "r²SCAN+rVV10 single point of a molecule in the DFT code, with a search for lower electronic states, 2 runs (2 to 13 atoms): 14 to 30 s each on 8 vCPUs (AMD EPYC).", "search for a layer's weakest molecule with the learned potential PET-MAD and D3(BJ) (220 atoms): 103 s on 16 vCPUs (Intel Xeon).", "rev-vdW-DF2 single point, with a search for lower electronic states, 8 runs (160 to 232 atoms): 303 to 1,119 s each on 16 vCPUs (AMD EPYC, Intel Xeon).", "optB88-vdW single point, with a search for lower electronic states, 8 runs (160 to 232 atoms): 433 to 1,307 s each on 16 vCPUs (AMD EPYC, Intel Xeon).", "RPBE single point, with a search for lower electronic states, 8 runs (160 to 232 atoms): 437 to 1,435 s each on 16 vCPUs (AMD EPYC, Intel Xeon).", "rev-vdW-DF2 single point of a molecule in the DFT code, with a search for lower electronic states, 2 runs (2 to 13 atoms): 14 to 27 s each on 8 vCPUs (AMD EPYC).", "optB88-vdW single point of a molecule in the DFT code, with a search for lower electronic states, 2 runs (2 to 13 atoms): 14 to 19 s each on 8 vCPUs (AMD EPYC).", "RPBE single point of a molecule in the DFT code, with a search for lower electronic states, 2 runs (2 to 13 atoms): 7 to 9 s each on 8 vCPUs (AMD EPYC).", "r²SCAN+rVV10 single point, with a search for lower electronic states, 3 runs (160 to 220 atoms): 787 to 1,200 s each on 32 vCPUs (AMD EPYC, Intel Xeon)."]}